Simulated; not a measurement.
{"subject": "Diffusion of Se along the Σ5 (310)[001] symmetric tilt boundary of Ir (fcc)", "series": ["Solutes and the host's own atoms diffusing along the Σ5 (310)[001] symmetric tilt boundary of Ir (fcc), in which the moving element changes", "Diffusion of Se along grain boundaries of Ir (fcc), in which the boundary changes", "Diffusion of Se along the Σ5 (310)[001] symmetric tilt boundary of metals, in which the host changes"], "method": "Plane-wave PAW r²SCAN, at a cutoff of 570 eV, with no spin–orbit coupling, zero-point energy, tunnelling or entropy. The periodic cell has 176 sites and one defect, 9.8 Å from its images. Its size is fixed, as are the atoms at its second boundary, 13.8 Å away. The perfect crystal's cell has 108 sites, and meshes that are about as dense. A learned potential proposed the defect's forms and the hops between them, some of several atoms at once, within about 4.5 Å of the boundary. An optimiser of ours then relaxed on r²SCAN's forces the forms that might be lowest, and the forms and saddles of the lowest routes, aiming at 0.03 eV/Å, on 4 k-points and with a Gaussian smearing of 0.25 eV. Those runs had no spin. For some lesser hop it found only a path that stays under the route's top, and no saddle. Hops in which atoms pass from site to site in a ring round the cell were left out. Each relaxed hop was traced from end to end, in steps that move no atom by more than about 1 Å, so a short one may have no points but its ends and its top. No frequencies were calculated. Each energy is a single point on 23 k-points, with a search for lower electronic states, extrapolated from a smearing of 0.15 eV. There the program solves a few k-points and interpolates to the rest, and the search's trials take a coarser mesh. The other methods are such single points on r²SCAN's deciding structures, on 23 k-points, scaled to their own volume of Ir: PBEsol (330 eV, lengths × 0.9959) and RPBE (330 eV, lengths × 1.011). Lengths, charges and moments are r²SCAN's. A route is a chain of hops that carries Se on without end, at least partly along the named direction, and its migration barrier is its highest point over that defect's lowest form. A guest and its vacancy or extra atom travel together, within about half the cell's width, so routes on which they part are left out. Each activation energy counts from the lowest state in its own cell, so where the boundary binds the mover it can have a higher one than the crystal and still carry more. An activation energy adds the cost of forming that defect from the lowest state of Se in the same cell, with the host's atoms taken from or given to the perfect crystal.", "known_errors": "In random cases without a gap, a second search, twice as hard and on another potential, changed the easiest direction's value by 0.03 eV on average (2% of the mean value), and by over 0.1 eV in 4 of 32, and the other direction's by 0.02 eV on average (1% of the mean value), and by over 0.1 eV in 3 of 32. In tests, mostly of metals' grain boundaries, a new search in a cell of about twice the area changed the easiest direction's value by 0.15 eV on average (8% of the mean value), and by over 0.1 eV in 7 of 12, and the other direction's by 0.13 eV on average (6% of the mean value), and by over 0.1 eV in 3 of 11. One ordered boundary or interface at 0 K isn't a real one, which is more disordered and has many routes.", "lab_check": "This sort missed its lab check, of activation energies in metals. Differences between guests in one metal were off by 0.41 eV, or 148% of their measured size. Differences between metals' self-diffusion were off by 0.50 eV, or 54% of their measured size. Most guests' measurements are of the triple product, which includes segregation, and were compared with the route's top over the guest in the perfect crystal. The median of three of our higher-energy boundaries stood for a polycrystal. Each was taken in its easiest direction, though a real polycrystal needs the harder ones too.", "clean_boundary": {"method": "r²SCAN", "crystal": "fcc", "sigma": 5, "disorientation_deg": 36.87, "energy_J_m2": 1.66, "excess_volume_A": 0.41, "work_of_separation_J_m2": 5.01, "roomiest_hole_radius_A": 2.13, "roomiest_hole_radius_in_the_bulk_A": 1.92, "repeat_in_coincidence_cells": 1, "found_by": "A search of 1,660 trials on interatomic potentials, ranked by the learned PET-MAD, varied the grains' slide, the boundary's number of atoms and its repeat, at the crystal's composition. r²SCAN relaxed the lowest candidates, and this is the lowest of those that ended soundly, or the simplest that ties with it."}, "in_the_perfect_crystal": [{"defect": "Se on a site", "searched": {"PET-MAD": {"starts": 5, "forms": 1}, "r²SCAN": {"forms": 1}}, "forms": [{"form": "A", "Se": {"neighbours_A": {"Ir": [2.56, 2.57, 2.58, 2.59, 2.75, 2.76, 2.78, 2.8, 2.94, 2.94, 2.96, 2.97]}, "next_atom_beyond_those_A": 3.57, "Voronoi_volume_A3": 14.7, "from_the_nearest_Ir_site_A": 0.28, "Bader_charge_e": 0.15}, "over_the_lowest_form_eV": {"r²SCAN": 0.0}}], "lowest_form_over_the_lowest_state_of_Se_here_eV": {"r²SCAN": 0.0, "PBEsol": 0.0, "RPBE": 0.0}}, {"defect": "Se in place of Ir, with one Ir vacancy", "searched": {"PET-MAD": {"starts": 20, "forms": 6, "paths": 14}, "r²SCAN": {"forms": 1, "paths": 2}}, "forms": [{"form": "A", "Se": {"neighbours_A": {"Ir": [2.49, 2.49, 2.49, 2.49]}, "next_atom_beyond_those_A": 2.83, "Voronoi_volume_A3": 17.0, "from_the_nearest_Ir_site_A": 0.64, "Bader_charge_e": 0.1}, "emptiest_Ir_site_before_it_was_emptied": {"neighbours_A": {"Ir": [2.72, 2.72, 2.72, 2.72, 2.72, 2.72, 2.72, 2.72, 2.72, 2.72, 2.72, 2.72]}, "next_atom_beyond_those_A": 3.84, "Voronoi_volume_A3": 14.2}, "nearest_atom_to_that_site_now_A": 2.08, "Se_to_that_A": 2.08, "over_the_lowest_form_eV": {"r²SCAN": 0.0}}], "lowest_form_over_the_lowest_state_of_Se_here_eV": {"r²SCAN": 0.75, "PBEsol": 1.11, "RPBE": 0.81}, "main_hops": [{"hop": 1, "between_forms": ["A", "A"], "atoms_that_move_A": [["Se", 1.44]], "Se_at_the_top": {"neighbours_A": {"Ir": [2.4, 2.4, 2.4, 2.4]}, "next_atom_beyond_those_A": 3.06, "Voronoi_volume_A3": 17.7, "Bader_charge_e": 0.08}, "top_over_its_two_ends_eV": {"r²SCAN": [0.25, 0.25]}, "top_over_the_lowest_form_eV": {"r²SCAN": 0.25}}, {"hop": 2, "between_forms": ["A", "A"], "atoms_that_move_A": [["Ir", 2.73]], "Ir_at_the_top": {"neighbours_A": {"Se": [2.34], "Ir": [2.5, 2.53, 2.69, 2.7, 2.7]}, "next_atom_beyond_those_A": 3.34, "Voronoi_volume_A3": 18.0, "Bader_charge_e": 0.06}, "top_over_its_two_ends_eV": {"r²SCAN": [2.37, 2.37]}, "top_over_the_lowest_form_eV": {"r²SCAN": 2.37}}], "lowest_route_in_any_direction": {"hops_in_a_repeat": 4, "repeat_A": 2.72, "highest_hop": 2, "migration_barrier_eV": {"r²SCAN": 2.37, "PBEsol": 2.47, "RPBE": 2.26}}}, {"defect": "Se as an interstitial, or on a site beside an interstitial Ir atom", "not_calculated": "The learned potential put this defect's forms, and any routes that it found, over 1 eV above another's."}], "at_the_boundary": [{"defect": "Se on a site", "searched": {"PET-MAD": {"starts": 23, "forms": 7}, "r²SCAN": {"forms": 2}}, "forms": [{"form": "A", "Se": {"height_A": 0.79, "neighbours_A": {"Ir": [2.42, 2.5, 2.55, 2.67]}, "next_atom_beyond_those_A": 3.02, "Voronoi_volume_A3": 17.6, "from_the_nearest_Ir_site_A": 0.56, "Bader_charge_e": 0.1}, "over_the_lowest_form_eV": {"r²SCAN": 0.0}}, {"form": "B", "Se": {"height_A": 0.47, "neighbours_A": {"Ir": [2.45, 2.47, 2.49, 2.58, 2.66]}, "next_atom_beyond_those_A": 2.95, "Voronoi_volume_A3": 16.4, "from_the_nearest_Ir_site_A": 0.48, "Bader_charge_e": -0.02}, "over_the_lowest_form_eV": {"r²SCAN": 0.1}}], "lowest_form_over_the_lowest_state_of_Se_here_eV": {"r²SCAN": 0.0, "PBEsol": 0.0, "RPBE": 0.0}}, {"defect": "Se in place of Ir, with one Ir vacancy", "searched": {"PET-MAD": {"starts": 169, "forms": 214, "paths": 1045}, "r²SCAN": {"forms": 25, "paths": 13, "further_tops_looked_at": 31}}, "forms": [{"form": "A", "Se": {"height_A": 0.59, "neighbours_A": {"Ir": [2.45, 2.58, 2.58, 2.65, 2.66, 2.67]}, "next_atom_beyond_those_A": 3.24, "Voronoi_volume_A3": 18.4, "from_the_nearest_Ir_site_A": 0.87, "Bader_charge_e": -0.06}, "emptiest_Ir_site_before_it_was_emptied": {"height_A": 1.81, "neighbours_A": {"Ir": [2.5, 2.64, 2.65, 2.65, 2.67, 2.68, 2.71, 2.71, 2.74, 2.74]}, "next_atom_beyond_those_A": 3.69, "Voronoi_volume_A3": 14.9}, "nearest_atom_to_that_site_now_A": 1.91, "Se_to_that_A": 1.91, "over_the_lowest_form_eV": {"r²SCAN": 0.0}}, {"form": "B", "Se": {"height_A": 0.1, "neighbours_A": {"Ir": [2.46, 2.53, 2.54, 2.66]}, "next_atom_beyond_those_A": 2.99, "Voronoi_volume_A3": 20.0, "from_the_nearest_Ir_site_A": 1.3, "Bader_charge_e": -0.0}, "emptiest_Ir_site_before_it_was_emptied": {"height_A": 0.59, "neighbours_A": {"Ir": [2.5, 2.63, 2.63, 2.64, 2.66, 2.77, 2.77, 2.78, 2.78]}, "next_atom_beyond_those_A": 3.26, "Voronoi_volume_A3": 15.4}, "nearest_atom_to_that_site_now_A": 1.57, "Se_to_that_A": 1.57, "over_the_lowest_form_eV": {"r²SCAN": 0.2}}, {"form": "C", "Se": {"height_A": 0.42, "neighbours_A": {"Ir": [2.45, 2.45, 2.51, 2.54]}, "next_atom_beyond_those_A": 2.87, "Voronoi_volume_A3": 18.5, "from_the_nearest_Ir_site_A": 0.46, "Bader_charge_e": -0.03}, "emptiest_Ir_site_before_it_was_emptied": {"height_A": 1.09, "neighbours_A": {"Ir": [2.72, 2.72, 2.72, 2.74, 2.74, 2.74, 2.77, 2.77, 2.78, 2.78]}, "next_atom_beyond_those_A": 3.46, "Voronoi_volume_A3": 16.6}, "nearest_atom_to_that_site_now_A": 2.68, "Se_to_that_A": 2.71, "over_the_lowest_form_eV": {"r²SCAN": 0.59}}, {"form": "D", "Se": {"height_A": 0.21, "neighbours_A": {"Ir": [2.41, 2.41, 2.43, 2.54]}, "next_atom_beyond_those_A": 3.0, "Voronoi_volume_A3": 17.8, "from_the_nearest_Ir_site_A": 0.77, "Bader_charge_e": 0.04}, "emptiest_Ir_site_before_it_was_emptied": {"height_A": 1.81, "neighbours_A": {"Ir": [2.5, 2.64, 2.65, 2.65, 2.67, 2.68, 2.71, 2.71, 2.74, 2.74]}, "next_atom_beyond_those_A": 3.69, "Voronoi_volume_A3": 14.9}, "nearest_atom_to_that_site_now_A": 2.16, "Se_to_that_A": 2.16, "host_atoms_well_off_their_sites": 1, "over_the_lowest_form_eV": {"r²SCAN": 0.78}}, {"form": "E", "Se": {"height_A": 0.61, "neighbours_A": {"Ir": [2.43, 2.44, 2.63, 2.63]}, "next_atom_beyond_those_A": 3.0, "Voronoi_volume_A3": 18.4, "from_the_nearest_Ir_site_A": 0.69, "Bader_charge_e": 0.04}, "emptiest_Ir_site_before_it_was_emptied": {"height_A": 1.09, "neighbours_A": {"Ir": [2.72, 2.72, 2.72, 2.74, 2.74, 2.74, 2.77, 2.77, 2.78, 2.78]}, "next_atom_beyond_those_A": 3.46, "Voronoi_volume_A3": 16.6}, "nearest_atom_to_that_site_now_A": 2.7, "Se_to_that_A": 3.05, "over_the_lowest_form_eV": {"r²SCAN": 0.9}}, {"form": "F", "Se": {"height_A": 0.71, "neighbours_A": {"Ir": [2.46, 2.58, 2.59, 2.61, 2.64, 2.75, 2.78]}, "next_atom_beyond_those_A": 3.08, "Voronoi_volume_A3": 17.7, "from_the_nearest_Ir_site_A": 0.18, "Bader_charge_e": -0.06}, "emptiest_Ir_site_before_it_was_emptied": {"height_A": 1.09, "neighbours_A": {"Ir": [2.72, 2.72, 2.72, 2.74, 2.74, 2.74, 2.77, 2.77, 2.78, 2.78]}, "next_atom_beyond_those_A": 3.46, "Voronoi_volume_A3": 16.6}, "nearest_atom_to_that_site_now_A": 2.64, "Se_to_that_A": 2.64, "host_atoms_well_off_their_sites": 1, "over_the_lowest_form_eV": {"r²SCAN": 1.15}}, {"form": "G", "Se": {"height_A": 0.57, "neighbours_A": {"Ir": [2.41, 2.5, 2.54]}, "next_atom_beyond_those_A": 2.84, "Voronoi_volume_A3": 17.7, "from_the_nearest_Ir_site_A": 0.73, "Bader_charge_e": 0.11}, "emptiest_Ir_site_before_it_was_emptied": {"height_A": 2.32, "neighbours_A": {"Ir": [2.63, 2.63, 2.7, 2.7, 2.71, 2.71, 2.72, 2.72, 2.72, 2.75, 2.75]}, "next_atom_beyond_those_A": 3.46, "Voronoi_volume_A3": 14.8}, "nearest_atom_to_that_site_now_A": 2.28, "Se_to_that_A": 4.45, "over_the_lowest_form_eV": {"r²SCAN": 1.2}}, {"form": "H", "Se": {"height_A": 0.12, "neighbours_A": {"Ir": [2.42, 2.51, 2.54, 2.63, 2.78, 2.85, 2.86, 3.09]}, "next_atom_beyond_those_A": 3.42, "Voronoi_volume_A3": 17.8, "from_the_nearest_Ir_site_A": 1.38, "Bader_charge_e": 0.01}, "emptiest_Ir_site_before_it_was_emptied": {"height_A": 1.81, "neighbours_A": {"Ir": [2.5, 2.64, 2.65, 2.65, 2.67, 2.68, 2.71, 2.71, 2.74, 2.74]}, "next_atom_beyond_those_A": 3.69, "Voronoi_volume_A3": 14.9}, "nearest_atom_to_that_site_now_A": 1.53, "Se_to_that_A": 2.54, "host_atoms_well_off_their_sites": 1, "over_the_lowest_form_eV": {"r²SCAN": 1.67}}], "lowest_form_over_the_lowest_state_of_Se_here_eV": {"r²SCAN": 0.46, "PBEsol": 0.7, "RPBE": 0.54}, "main_hops": [{"hop": 1, "between_forms": ["B", "C"], "atoms_that_move_A": [["Se", 1.5]], "Se_at_the_top": {"height_A": 0.42, "neighbours_A": {"Ir": [2.45, 2.45, 2.51, 2.54]}, "next_atom_beyond_those_A": 2.87, "Voronoi_volume_A3": 18.5, "Bader_charge_e": -0.03}, "top": "Its higher end, as no barrier was found between the two.", "top_over_its_two_ends_eV": {"r²SCAN": [0.39, 0.01]}, "top_over_the_lowest_form_eV": {"r²SCAN": 0.59}}, {"hop": 2, "between_forms": ["H", "G"], "atoms_that_move_A": [["Ir", 1.51], ["Se", 1.12]], "Se_at_the_top": {"height_A": 0.02, "neighbours_A": {"Ir": [2.48, 2.48, 2.54, 2.7, 2.71, 2.72]}, "next_atom_beyond_those_A": 3.04, "Voronoi_volume_A3": 17.6, "Bader_charge_e": 0.05}, "top_over_its_two_ends_eV": {"r²SCAN": [0.13, 0.61]}, "top_over_the_lowest_form_eV": {"r²SCAN": 1.8}}, {"hop": 3, "between_forms": ["B", "E"], "atoms_that_move_A": [["Ir", 2.88], ["Se", 0.98]], "Se_at_the_top": {"height_A": 0.28, "neighbours_A": {"Ir": [2.36, 2.6, 2.63, 2.66, 2.69]}, "next_atom_beyond_those_A": 3.03, "Voronoi_volume_A3": 18.1, "Bader_charge_e": 0.05}, "top_over_its_two_ends_eV": {"r²SCAN": [1.65, 0.95]}, "top_over_the_lowest_form_eV": {"r²SCAN": 1.85}}, {"hop": 4, "between_forms": ["one that isn't listed", "H"], "atoms_that_move_A": [["Ir", 1.53]], "Ir_at_the_top": {"height_A": 1.77, "neighbours_A": {"Ir": [2.5, 2.57, 2.59, 2.69, 2.74, 2.74, 2.96, 3.15]}, "next_atom_beyond_those_A": 3.31, "Voronoi_volume_A3": 17.7, "Bader_charge_e": 0.07}, "top_over_the_lowest_form_eV": {"r²SCAN": 1.9}}, {"hop": 5, "between_forms": ["one that isn't listed", "one that isn't listed"], "atoms_that_move_A": [["Ir", 2.33], ["Se", 0.81]], "Se_at_the_top": {"height_A": 0.83, "neighbours_A": {"Ir": [2.4, 2.51, 2.54, 2.65, 2.72]}, "next_atom_beyond_those_A": 3.03, "Voronoi_volume_A3": 17.4, "Bader_charge_e": 0.02}, "top_over_the_lowest_form_eV": {"r²SCAN": 1.92}}, {"hop": 6, "between_forms": ["F", "D"], "atoms_that_move_A": [["Ir", 2.49], ["Ir", 1.1], ["Se", 0.83]], "Se_at_the_top": {"height_A": 0.4, "neighbours_A": {"Ir": [2.35, 2.39, 2.4, 2.42]}, "next_atom_beyond_those_A": 2.82, "Voronoi_volume_A3": 16.3, "Bader_charge_e": 0.03}, "top_over_its_two_ends_eV": {"r²SCAN": [0.77, 1.15]}, "top_over_the_lowest_form_eV": {"r²SCAN": 1.92}}], "lowest_route_along_[001]": {"hops_in_a_repeat": 8, "repeat_A": {"[001]": 3.85, "[1-30]": 0.0}, "highest_hop": 3, "migration_barrier_eV": {"r²SCAN": 1.85, "PBEsol": 1.95, "RPBE": 1.61}}, "lowest_route_along_[1-30]": {"hops_in_a_repeat": 22, "repeat_A": {"[001]": 0.0, "[1-30]": 6.08}, "highest_hop": 6, "migration_barrier_eV": {"r²SCAN": 1.92, "PBEsol": 2.03, "RPBE": 1.72}}}, {"defect": "Se as an interstitial, or on a site beside an interstitial Ir atom", "searched": {"PET-MAD": {"starts": 139, "forms": 65, "paths": 1153}, "r²SCAN": {"forms": 17, "paths": 23, "further_tops_looked_at": 27}}, "forms": [{"form": "A", "Se": {"height_A": 0.71, "neighbours_A": {"Ir": [2.36, 2.37, 2.37, 2.41, 2.53, 2.53]}, "next_atom_beyond_those_A": 2.79, "Voronoi_volume_A3": 13.8, "from_the_nearest_Ir_site_A": 1.54, "Bader_charge_e": 0.06}, "host_atoms_well_off_their_sites": 1, "over_the_lowest_form_eV": {"r²SCAN": 0.0}}, {"form": "B", "Se": {"height_A": 1.08, "neighbours_A": {"Ir": [2.35, 2.39, 2.4, 2.47, 2.47, 2.66, 2.91]}, "next_atom_beyond_those_A": 3.18, "Voronoi_volume_A3": 14.6, "from_the_nearest_Ir_site_A": 1.12, "Bader_charge_e": 0.07}, "Ir_atom_farthest_off_a_site": {"height_A": 1.16, "neighbours_A": {"Se": [2.4], "Ir": [2.52, 2.53, 2.56, 2.57, 2.67, 2.77, 2.97, 2.97]}, "next_atom_beyond_those_A": 3.4, "Voronoi_volume_A3": 15.2, "from_the_nearest_Ir_site_A": 1.47}, "Se_to_that_A": 2.4, "host_atoms_well_off_their_sites": 2, "over_the_lowest_form_eV": {"r²SCAN": 0.8}}, {"form": "C", "Se": {"height_A": 0.49, "neighbours_A": {"Ir": [2.32, 2.35, 2.35, 2.35]}, "next_atom_beyond_those_A": 2.78, "Voronoi_volume_A3": 15.1, "from_the_nearest_Ir_site_A": 0.92, "Bader_charge_e": 0.08}, "Ir_atom_farthest_off_a_site": {"height_A": 0.34, "neighbours_A": {"Se": [2.35], "Ir": [2.4, 2.57, 2.59, 2.62, 2.71, 2.79, 2.9]}, "next_atom_beyond_those_A": 3.26, "Voronoi_volume_A3": 15.0, "from_the_nearest_Ir_site_A": 1.47}, "Se_to_that_A": 2.35, "host_atoms_well_off_their_sites": 2, "over_the_lowest_form_eV": {"r²SCAN": 1.05}}, {"form": "D", "Se": {"height_A": 0.39, "neighbours_A": {"Ir": [2.42, 2.45, 2.5, 2.62, 2.64]}, "next_atom_beyond_those_A": 3.05, "Voronoi_volume_A3": 16.5, "from_the_nearest_Ir_site_A": 0.55, "Bader_charge_e": 0.0}, "Ir_atom_farthest_off_a_site": {"height_A": 0.94, "neighbours_A": {"Ir": [2.42, 2.42, 2.47, 2.59, 2.61, 2.63, 2.64, 2.68]}, "next_atom_beyond_those_A": 3.33, "Voronoi_volume_A3": 14.5, "from_the_nearest_Ir_site_A": 1.5}, "Se_to_that_A": 3.61, "host_atoms_well_off_their_sites": 2, "over_the_lowest_form_eV": {"r²SCAN": 1.37}}, {"form": "E", "Se": {"height_A": 0.46, "neighbours_A": {"Ir": [2.42, 2.45, 2.5, 2.6]}, "next_atom_beyond_those_A": 2.88, "Voronoi_volume_A3": 17.0, "from_the_nearest_Ir_site_A": 0.51, "Bader_charge_e": 0.03}, "Ir_atom_farthest_off_a_site": {"height_A": 1.21, "neighbours_A": {"Ir": [2.47, 2.54, 2.57, 2.59, 2.61, 2.65, 2.84, 2.89]}, "next_atom_beyond_those_A": 3.19, "Voronoi_volume_A3": 15.9, "from_the_nearest_Ir_site_A": 1.48}, "Se_to_that_A": 3.4, "host_atoms_well_off_their_sites": 4, "over_the_lowest_form_eV": {"r²SCAN": 1.37}}], "lowest_form_over_the_lowest_state_of_Se_here_eV": {"r²SCAN": 0.29, "PBEsol": 0.34, "RPBE": 0.38}, "main_hops": [{"hop": 1, "between_forms": ["D", "E"], "atoms_that_move_A": [["Ir", 1.36], ["Ir", 1.29], ["Se", 1.01]], "Se_at_the_top": {"height_A": 0.46, "neighbours_A": {"Ir": [2.43, 2.47, 2.5, 2.56]}, "next_atom_beyond_those_A": 2.89, "Voronoi_volume_A3": 16.6, "Bader_charge_e": 0.03}, "top_over_its_two_ends_eV": {"r²SCAN": [0.38, 0.38]}, "top_over_the_lowest_form_eV": {"r²SCAN": 1.75}}, {"hop": 2, "between_forms": ["C", "B"], "atoms_that_move_A": [["Ir", 1.62], ["Se", 1.49], ["Ir", 1.46], ["Ir", 1.36], ["Ir", 0.96]], "Se_at_the_top": {"height_A": 0.65, "neighbours_A": {"Ir": [2.35, 2.38, 2.39, 2.41, 2.56]}, "next_atom_beyond_those_A": 3.08, "Voronoi_volume_A3": 15.6, "Bader_charge_e": 0.08}, "top_over_its_two_ends_eV": {"r²SCAN": [0.73, 0.98]}, "top_over_the_lowest_form_eV": {"r²SCAN": 1.77}}], "lowest_route_along_[001]": {"hops_in_a_repeat": 11, "repeat_A": {"[001]": 3.84, "[1-30]": 0.0}, "highest_hop": 1, "migration_barrier_eV": {"r²SCAN": 1.75, "PBEsol": 1.77, "RPBE": 1.51}}, "lowest_route_along_[1-30]": {"hops_in_a_repeat": 10, "repeat_A": {"[001]": 0.0, "[1-30]": 6.08}, "highest_hop": 2, "migration_barrier_eV": {"r²SCAN": 1.77, "PBEsol": 1.95, "RPBE": 1.61}}}], "result": {"in the perfect crystal": {"carried_in_r²SCAN_by": "Se in place of Ir, with one Ir vacancy", "activation_energy_eV": {"r²SCAN": 3.12, "PBEsol": 3.58, "RPBE": 3.07}}, "along [001]": {"carried_in_r²SCAN_by": "Se as an interstitial, or on a site beside an interstitial Ir atom", "activation_energy_eV": {"r²SCAN": 2.03, "PBEsol": 2.11, "RPBE": 1.9}}, "along [1-30]": {"carried_in_r²SCAN_by": "Se as an interstitial, or on a site beside an interstitial Ir atom", "activation_energy_eV": {"r²SCAN": 2.06, "PBEsol": 2.29, "RPBE": 1.99}}, "segregation_energy_eV_negative_if_bound": {"r²SCAN": -1.64, "PBEsol": -1.5, "RPBE": -1.46}, "easiest_top_over_the_lowest_state_in_the_perfect_crystal_eV": {"r²SCAN": 0.4, "PBEsol": 0.61, "RPBE": 0.44}, "easiest_direction_less_the_perfect_crystal_eV": {"r²SCAN": -1.09, "PBEsol": -1.47, "RPBE": -1.17}, "agreement": "The methods agree on the sign. In r²SCAN, PBEsol and RPBE the activation energy is lower along the boundary. They span 0.38 eV, or 26% of the largest.", "with_the_segregation_energy_counted": {"about": "That difference plus the segregation energy is the change in the activation energy of the flux of Se, while it's dilute and in equilibrium with the perfect crystal. A strongly bound one soon fills its sites, and then gains less.", "easiest_direction_less_the_perfect_crystal_eV": {"r²SCAN": -2.72, "PBEsol": -2.97, "RPBE": -2.63}, "agreement": "The methods agree on the sign. In r²SCAN, PBEsol and RPBE that flux has a lower activation energy along the boundary. They span 0.34 eV, or 11% of the largest."}, "log10_rates": {"about": "The common logarithm of (kT/h) exp(−E/kT), per second, with that activation energy as E. The prefactor is assumed, and entropies and correlation are left out, so it may be off by a few powers of ten.", "at_100_C": {"easiest direction": {"r²SCAN": -14.5, "PBEsol": -15.6, "RPBE": -12.8, "spread": 2.8}, "perfect crystal": {"r²SCAN": -29.2, "PBEsol": -35.5, "RPBE": -28.6, "spread": 6.9}}, "at_400_C": {"easiest direction": {"r²SCAN": -2.1, "PBEsol": -2.7, "RPBE": -1.1, "spread": 1.6}, "perfect crystal": {"r²SCAN": -10.2, "PBEsol": -13.7, "RPBE": -9.8, "spread": 3.9}}}}, "structures": {"of": "Se as an interstitial, or on a site beside an interstitial Ir atom, at the boundary, relaxed in r²SCAN", "cell_A": [[7.69, 6.0794, 0.0], [-7.69, 6.0794, 0.0], [0.0, 0.0, 27.5599]], "boundary_at_z_A": 13.78, "symbols": "Ir Ir Ir Ir Ir Ir Ir Ir Ir Ir Ir Ir Ir Ir Ir Ir Ir Ir Ir Ir Ir Ir Ir Ir Ir Ir Ir Ir Ir Ir Ir Ir Ir Ir Ir Ir Ir Ir Ir Ir Ir Ir Ir Ir Ir Ir Ir Ir Ir Ir Ir Ir Ir Ir Ir Ir Ir Ir Ir Ir Ir Ir Ir Ir Ir Ir Ir Ir Ir Ir Ir Ir Ir Ir Ir Ir Ir Ir Ir Ir Ir Ir Ir Ir Ir Ir Ir Ir Ir Ir Ir Ir Ir Ir Ir Ir Ir Ir Ir Ir Ir Ir Ir Ir Ir Ir Ir Ir Ir Ir Ir Ir Ir Ir Ir Ir Ir Ir Ir Ir Ir Ir Ir Ir Ir Ir Ir Ir Ir Ir Ir Ir Ir Ir Ir Ir Ir Ir Ir Ir Ir Ir Ir Ir Ir Ir Ir Ir Ir Ir Ir Ir Ir Ir Ir Ir Ir Ir Ir Ir Ir Ir Ir Ir Ir Ir Ir Ir Ir Ir Ir Ir Ir Ir Ir Ir Se", "lowest_form_A": [[-0.96, 8.61, 0.59], [-2.88, 6.67, 1.09], [-0.96, 10.94, 1.81], [-0.96, 7.9, 25.75], [-2.88, 9.71, 26.47], [-0.96, 11.64, 26.97], [2.88, 2.53, 0.59], [0.96, 0.59, 1.09], [2.88, 4.87, 1.81], [2.88, 1.83, 25.75], [0.96, 3.63, 26.47], [2.88, 5.57, 26.97], [2.88, 8.61, 0.59], [0.96, 6.67, 1.09], [2.88, 10.94, 1.81], [2.88, 7.9, 25.75], [0.96, 9.71, 26.47], [2.88, 11.64, 26.97], [6.73, 8.61, 0.59], [4.81, 6.67, 1.09], [6.73, 10.94, 1.81], [6.73, 7.9, 25.75], [4.81, 9.71, 26.47], [6.73, 11.64, 26.97], [-2.88, 9.1, 2.3], [-0.96, 7.3, 2.9], [-2.88, 11.53, 3.52], [-0.96, 9.71, 4.17], [-2.88, 7.9, 4.74], [-0.96, 12.15, 5.34], [-2.88, 10.33, 5.95], [-0.96, 8.49, 6.58], [-2.88, 6.69, 7.15], [-0.96, 10.92, 7.78], [-2.9, 9.1, 8.37], [-0.96, 7.28, 8.98], [-2.9, 11.54, 9.56], [-0.97, 9.72, 10.2], [-2.88, 7.88, 10.8], [-0.93, 6.06, 11.39], [-2.89, 10.31, 11.94], [-0.96, 8.51, 12.62], [-2.7, 6.57, 13.14], [-2.86, 9.68, 14.38], [-0.96, 11.55, 14.92], [-2.79, 7.33, 15.66], [-0.97, 9.15, 16.17], [-2.89, 10.92, 16.75], [-0.94, 6.7, 17.38], [-2.89, 8.52, 18.03], [-0.96, 10.34, 18.58], [-2.89, 6.08, 19.16], [-0.95, 7.9, 19.78], [-2.87, 9.75, 20.41], [-0.96, 11.54, 20.98], [-2.88, 7.3, 21.6], [-0.96, 9.12, 22.22], [-2.89, 10.95, 22.83], [-0.96, 6.68, 23.39], [-2.88, 8.49, 24.03], [-0.96, 10.34, 24.66], [-2.88, 12.14, 25.26], [0.96, 3.02, 2.3], [2.88, 1.22, 2.9], [0.96, 5.45, 3.52], [2.88, 3.63, 4.16], [0.96, 1.82, 4.74], [2.88, 6.06, 5.34], [0.96, 4.25, 5.95], [2.88, 2.41, 6.55], [0.96, 0.61, 7.15], [2.88, 4.85, 7.75], [0.97, 3.02, 8.37], [2.88, 1.2, 8.97], [0.97, 5.46, 9.56], [2.88, 3.63, 10.19], [0.95, 1.8, 10.8], [2.88, 0.02, 11.37], [0.96, 4.23, 11.94], [2.88, 2.51, 12.68], [0.78, 0.49, 13.14], [0.93, 3.6, 14.38], [2.88, 5.5, 14.9], [0.86, 1.25, 15.66], [2.88, 3.12, 16.18], [0.96, 4.85, 16.75], [2.88, 0.63, 17.41], [0.96, 2.44, 18.03], [2.88, 4.26, 18.59], [0.96, 0.01, 19.16], [2.88, 1.83, 19.82], [0.94, 3.67, 20.41], [2.88, 5.46, 20.99], [0.95, 1.22, 21.6], [2.88, 3.04, 22.22], [0.96, 4.87, 22.83], [2.88, 0.6, 23.38], [0.96, 2.41, 24.03], [2.88, 4.26, 24.65], [0.96, 6.06, 25.26], [0.96, 9.1, 2.31], [2.88, 7.3, 2.91], [0.96, 11.52, 3.53], [2.88, 9.71, 4.18], [0.96, 7.9, 4.74], [2.88, 12.14, 5.34], [0.96, 10.32, 5.96], [2.88, 8.48, 6.58], [0.96, 6.69, 7.15], [2.88, 10.92, 7.77], [0.96, 9.1, 8.4], [2.88, 7.27, 9.0], [0.96, 11.54, 9.56], [2.88, 9.72, 10.2], [0.97, 7.86, 10.84], [2.88, 6.04, 11.42], [0.93, 10.31, 11.96], [2.88, 8.41, 12.68], [0.96, 6.56, 13.19], [0.82, 9.5, 14.37], [2.88, 10.84, 13.66], [0.95, 7.26, 15.62], [2.88, 9.16, 16.09], [0.97, 10.94, 16.72], [2.88, 6.7, 17.35], [0.98, 8.53, 17.98], [2.88, 10.34, 18.53], [0.97, 6.09, 19.19], [2.88, 7.9, 19.78], [0.96, 9.74, 20.4], [2.88, 11.53, 20.97], [0.96, 7.3, 21.61], [2.88, 9.12, 22.22], [0.96, 10.94, 22.82], [2.88, 6.68, 23.39], [0.96, 8.49, 24.03], [2.88, 10.34, 24.65], [0.96, 12.14, 25.25], [4.81, 9.1, 2.31], [6.73, 7.3, 2.9], [4.8, 11.52, 3.53], [6.73, 9.71, 4.17], [4.81, 7.9, 4.74], [6.73, 12.15, 5.34], [4.8, 10.32, 5.96], [6.72, 8.49, 6.58], [4.81, 6.68, 7.15], [6.73, 10.92, 7.78], [4.8, 9.11, 8.4], [6.72, 7.28, 8.99], [4.8, 11.54, 9.56], [6.73, 9.72, 10.2], [4.79, 7.86, 10.84], [6.68, 6.06, 11.39], [4.82, 10.31, 11.96], [6.72, 8.51, 12.62], [4.8, 6.56, 13.19], [4.94, 9.5, 14.37], [6.72, 11.54, 14.92], [4.81, 7.26, 15.62], [6.73, 9.15, 16.17], [4.79, 10.94, 16.72], [6.71, 6.7, 17.38], [4.79, 8.53, 17.98], [6.72, 10.34, 18.58], [4.79, 6.09, 19.19], [6.72, 7.9, 19.78], [4.8, 9.74, 20.4], [6.72, 11.54, 20.99], [4.8, 7.3, 21.61], [6.72, 9.12, 22.22], [4.8, 10.94, 22.82], [6.72, 6.68, 23.39], [4.8, 8.49, 24.03], [6.73, 10.34, 24.66], [4.81, 12.14, 25.25], [-4.81, 6.98, 14.48]], "top_of_the_easiest_route_A": [[-0.96, 8.61, 0.59], [-2.88, 6.67, 1.09], [-0.96, 10.94, 1.81], [-0.96, 7.9, 25.75], [-2.88, 9.71, 26.47], [-0.96, 11.64, 26.97], [2.88, 2.53, 0.59], [0.96, 0.59, 1.09], [2.88, 4.87, 1.81], [2.88, 1.83, 25.75], [0.96, 3.63, 26.47], [2.88, 5.57, 26.97], [2.88, 8.61, 0.59], [0.96, 6.67, 1.09], [2.88, 10.94, 1.81], [2.88, 7.9, 25.75], [0.96, 9.71, 26.47], [2.88, 11.64, 26.97], [6.73, 8.61, 0.59], [4.81, 6.67, 1.09], [6.73, 10.94, 1.81], [6.73, 7.9, 25.75], [4.81, 9.71, 26.47], [6.73, 11.64, 26.97], [-2.88, 9.1, 2.3], [-0.96, 7.3, 2.9], [-2.89, 11.52, 3.53], [-0.97, 9.71, 4.17], [-2.89, 7.89, 4.74], [-0.97, 12.14, 5.34], [-2.89, 10.32, 5.95], [-0.97, 8.48, 6.58], [-2.89, 6.68, 7.14], [-0.98, 10.92, 7.78], [-2.91, 9.1, 8.38], [-0.97, 7.27, 8.99], [-2.92, 11.52, 9.56], [-0.98, 9.71, 10.2], [-2.9, 7.87, 10.81], [-0.97, 6.08, 11.43], [-2.94, 10.3, 11.95], [-0.99, 8.52, 12.63], [-2.83, 6.6, 13.19], [-2.97, 9.53, 14.37], [-0.92, 11.09, 14.22], [-2.86, 7.26, 15.66], [-0.96, 9.13, 16.11], [-2.82, 10.93, 16.69], [-0.96, 6.69, 17.39], [-2.85, 8.53, 18.03], [-0.93, 10.36, 18.51], [-2.87, 6.09, 19.21], [-0.95, 7.91, 19.79], [-2.86, 9.75, 20.41], [-0.95, 11.54, 20.97], [-2.87, 7.31, 21.62], [-0.95, 9.12, 22.23], [-2.88, 10.95, 22.83], [-0.96, 6.68, 23.4], [-2.88, 8.49, 24.04], [-0.96, 10.34, 24.66], [-2.88, 12.14, 25.26], [0.96, 3.01, 2.3], [2.88, 1.22, 2.9], [0.96, 5.45, 3.52], [2.88, 3.63, 4.16], [0.96, 1.82, 4.73], [2.88, 6.06, 5.34], [0.95, 4.25, 5.94], [2.87, 2.41, 6.55], [0.95, 0.6, 7.14], [2.87, 4.84, 7.76], [0.96, 3.02, 8.36], [2.87, 1.19, 8.96], [0.94, 5.44, 9.57], [2.87, 3.62, 10.19], [0.94, 1.81, 10.76], [2.94, -0.01, 11.34], [0.9, 4.23, 11.96], [2.89, 2.33, 12.7], [0.95, 0.47, 12.94], [2.29, 0.72, 15.06], [2.91, 5.5, 14.93], [-0.21, 1.32, 14.93], [2.93, 3.03, 16.24], [0.95, 4.83, 16.84], [2.9, 0.63, 17.47], [0.96, 2.43, 18.02], [2.92, 4.27, 18.58], [0.96, 0.01, 19.14], [2.9, 1.84, 19.82], [0.97, 3.68, 20.4], [2.9, 5.47, 21.0], [0.97, 1.22, 21.6], [2.9, 3.05, 22.23], [0.97, 4.87, 22.82], [2.89, 0.6, 23.38], [0.96, 2.41, 24.03], [2.89, 4.26, 24.66], [0.96, 6.06, 25.26], [0.96, 9.09, 2.31], [2.88, 7.3, 2.9], [0.96, 11.52, 3.53], [2.88, 9.7, 4.17], [0.96, 7.89, 4.74], [2.88, 12.14, 5.34], [0.95, 10.32, 5.96], [2.87, 8.47, 6.58], [0.95, 6.68, 7.16], [2.88, 10.92, 7.77], [0.95, 9.1, 8.39], [2.87, 7.26, 8.99], [0.95, 11.53, 9.56], [2.88, 9.7, 10.18], [0.94, 7.85, 10.82], [2.84, 6.04, 11.42], [0.96, 10.26, 11.93], [2.87, 8.44, 12.63], [0.94, 6.62, 13.2], [0.96, 9.33, 14.35], [2.9, 10.88, 13.66], [0.96, 7.18, 15.67], [2.92, 9.1, 16.11], [0.97, 10.99, 16.54], [2.91, 6.68, 17.37], [0.97, 8.55, 17.95], [2.86, 10.35, 18.53], [0.97, 6.11, 19.2], [2.89, 7.91, 19.78], [0.97, 9.74, 20.4], [2.88, 11.54, 20.98], [0.97, 7.3, 21.6], [2.88, 9.12, 22.22], [0.96, 10.95, 22.82], [2.89, 6.68, 23.4], [0.96, 8.5, 24.04], [2.88, 10.34, 24.66], [0.96, 12.14, 25.25], [4.8, 9.09, 2.31], [6.73, 7.3, 2.9], [4.8, 11.52, 3.53], [6.72, 9.71, 4.17], [4.8, 7.89, 4.74], [6.72, 12.14, 5.33], [4.8, 10.32, 5.95], [6.72, 8.48, 6.56], [4.8, 6.68, 7.15], [6.72, 10.91, 7.75], [4.8, 9.1, 8.38], [6.72, 7.27, 8.98], [4.82, 11.53, 9.54], [6.71, 9.71, 10.19], [4.78, 7.86, 10.81], [6.63, 6.03, 11.41], [4.82, 10.32, 11.96], [6.65, 8.45, 12.61], [4.72, 6.58, 13.16], [4.96, 9.54, 14.38], [6.68, 11.62, 14.94], [4.83, 7.26, 15.61], [6.69, 9.26, 16.3], [4.77, 10.94, 16.76], [6.74, 6.73, 17.39], [4.79, 8.53, 18.02], [6.72, 10.35, 18.64], [4.81, 6.08, 19.18], [6.73, 7.9, 19.8], [4.79, 9.75, 20.42], [6.73, 11.56, 21.02], [4.81, 7.3, 21.61], [6.73, 9.12, 22.21], [4.81, 10.95, 22.83], [6.73, 6.68, 23.38], [4.81, 8.49, 24.03], [6.73, 10.34, 24.66], [4.81, 12.14, 25.26], [1.43, 3.6, 14.24]]}, "run_times": ["search for forms and paths on the learned potential PET-MAD, 35 runs (107 to 177 atoms): 1 to 3,019 s each on 8 vCPUs (AMD EPYC, AMD EPYC 9755, Intel Xeon).", "search for forms and paths on the learned potential PET-MAD, 3 runs (175 to 177 atoms): 103 to 10,331 s each on 16 vCPUs (AMD EPYC, AMD EPYC 9755, Intel Xeon).", "force constants on the learned potential PET-MAD, from which DFT's optimiser starts, 34 runs (175 to 177 atoms): 47 to 318 s each on 8 vCPUs (AMD EPYC, AMD EPYC 9755, Intel Xeon).", "r²SCAN relaxations of forms, paths and saddles in the DFT code, 46 runs (175 to 177 atoms): 17 to 318 s each on one H100.", "r²SCAN single point, with a search for lower electronic states, in the DFT code, 27 runs (107 to 177 atoms): 42 to 98 s each on one H100.", "PBEsol stresses of the perfect crystal, for its lattice, in the DFT code (1 atoms): 5 s on 16 vCPUs (AMD EPYC).", "PBEsol single point, with a search for lower electronic states, in the DFT code, 8 runs (175 to 177 atoms): 28 to 39 s each on one H100.", "RPBE stresses of the perfect crystal, for its lattice, in the DFT code (1 atoms): 5 s on 16 vCPUs (AMD EPYC).", "RPBE single point, with a search for lower electronic states, in the DFT code, 8 runs (175 to 177 atoms): 28 to 43 s each on one H100.", "r²SCAN single point, with a search for lower electronic states, in the DFT code, 2 runs (108 to 176 atoms): 49 to 62 s each on one H200.", "PBEsol single point, with a search for lower electronic states, in the DFT code (176 atoms): 26 s on one H200.", "RPBE single point, with a search for lower electronic states, in the DFT code (176 atoms): 26 s on one H200.", "r²SCAN relaxations of forms, paths and saddles in the DFT code, 4 runs (107 to 108 atoms): 460 to 2,091 s each on 8 vCPUs (AMD EPYC 9755).", "PBEsol single point, with a search for lower electronic states, in the DFT code, 4 runs (107 to 108 atoms): 218 to 320 s each on 8 vCPUs (AMD EPYC, AMD EPYC 9755).", "RPBE single point, with a search for lower electronic states, in the DFT code, 4 runs (107 to 108 atoms): 258 to 461 s each on 8 vCPUs (AMD EPYC, AMD EPYC 9755)."]}